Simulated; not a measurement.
{"formula": "LaMoN3", "space_group": "Ama2", "property": "orbital make-up of the electronic states", "method": {"name": "r²SCAN, with Löwdin's projections of the states", "program": "our DFT code", "known_error": "In our tests on 61 crystals, our DFT code and VASP agreed within 0.05 eV on a centre and 1 point on a share nine times in ten, but another choice of orbitals often changes a share by 10 to 60% of itself, and typically moves a centre by 0.1 eV, or by 0.3 for an early metal's d and 0.7 for a metal's p."}, "notes": ["Our DFT code projects the states on free atoms' orbitals, made orthogonal by Löwdin's method, and our own script averages over energy, so counts and shares are approximate.", "A shell's centre is the mean energy of the middle 80% of its filled states, over all its element's atoms, and its marks are the means around their 10% and 90% points. Its count includes its share of the bonds, so a formally empty shell has one too.", "What a shell has below the lowest energy that is counted, as in the 2s bands of N, O and F, is left out, so its count can be short.", "Energies are from the valence-band top, and states are counted down to −12 eV. A shell may have gaps between its marks, so its centre is a mean and needn't be a level. Weight in a distant band can pull a mark far out, and the centre too.", "The shares of the highest filled and the lowest empty state are means over any states that are degenerate with them. Those within 0.3 eV can differ, since a flatter band nearby can outweigh that state.", "The rest of the states lies in shells that aren't named, such as most elements' outer s, or in no orbital, as between the atoms. Most metals' empty p shells aren't projected on, so their neighbours' counts and shares take in part of that weight.", "The d shell of La is wide enough to take in part of the neighbours' states, so its weight in the filled states can be too high.", "The f shell of La is empty in the free atom, so its count is mixed in from other states, and its weight in the filled states depends much on the projection.", "r²SCAN puts the empty f levels of La too low, so their share of the lowest empty states can be too high.", "The remaining notes are on the crystal's structure and ground state.", "The gap in r²SCAN is typically 20 to 30% too narrow, by our tests."], "values": {"filled_shells": {"La 5d": {"electrons_per_atom": 1.3, "centre_eV": -2.72, "lower_mark_eV": -4.2, "upper_mark_eV": -1.0}, "La 4f": {"electrons_per_atom": 0.2, "centre_eV": -1.47, "lower_mark_eV": -3.4, "upper_mark_eV": -0.4}, "Mo 4d": {"electrons_per_atom": 3.8, "centre_eV": -3.72, "lower_mark_eV": -4.9, "upper_mark_eV": -2.1}, "N 2p": {"electrons_per_atom": 3.9, "centre_eV": -2.3, "lower_mark_eV": -4.4, "upper_mark_eV": -0.5}}, "shares_within_0.3_eV_of_the_valence_band_top_percent": {"N 2p": 88, "Mo 4d": 3, "La 5d": 3, "La 4f": 1, "the rest": 4}, "shares_within_0.3_eV_of_the_conduction_band_bottom_percent": {"Mo 4d": 62, "N 2p": 22, "La 5d": 12, "La 4f": 3, "the rest": 1}, "shares_of_the_highest_filled_state_percent": {"N 2p": 89, "Mo 4d": 5, "La 5d": 1, "La 4f": 1, "the rest": 4}, "shares_of_the_lowest_empty_state_percent": {"Mo 4d": 67, "N 2p": 17, "La 5d": 13, "La 4f": 3, "the rest": 1}}, "structure": {"cell": {"a": 3.956, "b": 14.318, "c": 5.746}, "sites": [["La", "4b", 0.25, 0.1731, 0], ["Mo", "4b", 0.25, 0.4128, 0.0511], ["N", "4b", 0.25, 0.0564, 0.6167], ["N", "4b", 0.25, 0.3134, 0.251], ["N", "4b", 0.25, 0.3618, 0.7684]], "relaxed_in": "r²SCAN", "starting_structure": "a calculated one from the Materials Project"}, "ground_state": {"method": "r²SCAN", "program": "our DFT code", "energy_above_hull_meV_per_atom": 18, "magnetic_order": "none"}, "notes_on_the_results": {"notes": ["The remaining notes are on the crystal's structure and ground state.", "The crystal lies 18 meV per atom above another structure of this formula, one from the Materials Project in space group C2/c."]}, "run_times": {"this_property": ["Our DFT code, r²SCAN single point with density of states (10 atoms, 175 k-points, 1,694-point k-mesh for the density of states): 22 s on 16 vCPUs (AMD EPYC)."]}}